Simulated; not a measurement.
{"material": "amorphous Al₇₂B₂₀Ti₈ oxide", "family": "silicate glasses and oxynitrides", "design": {"base": "Al", "second": "B", "second_percent": 20, "third": "Ti", "third_percent": 8, "fourth": null, "fourth_percent": 0, "nitrogen": 0}, "nominal_atomic_percent": {"Al": 28.35, "B": 7.87, "O": 60.63, "Ti": 3.15}, "method": "The learned potential PET-MAD-S 1.6 cooled 6 melts of about 100 atoms (starting temperature 3500 to 3800 K) at 95 to 110 K/ps, with its pressure corrected to DFT's, to 45% of their starting temperature, and then to 300 K in a few ps. r²SCAN+rVV10 then relaxed each glass's atoms and volume at 0 K. Springs kept the hot anions from pairing. So fast a quench leaves more disorder than a real glass has, and the composition may really crystallise or unmix. VASP then calculated the cells in r²SCAN+rVV10 at one k-point, without spin. A cell counts as relaxed if no force is over 0.15 eV/Å. A learned potential proposes how the ions follow a strain or a field, and directions in which it slides are pinned. That can leave one cell's modulus a fifth too high. The moduli are Voigt's averages, an upper bound. Neighbours are counted within 1.32 times the cation's usual distance to its three nearest anions, and their means are over the cations. The mean bond length averages each kind of bond's median. The formation energy is from the elements' crystals and molecules, whose runs had their own cutoff and k-meshes, with no correction. The electrons' responses are plain r²SCAN's. The spectrum is of independent electrons on a finer mesh, with the empty bands raised by HSE06's shift. Tauc's line is fitted where α is 30,000 to 200,000 per cm, and no gap is given where it ends well below the cells' lowest transitions. The index is at 633 nm, from ε∞ in a finite field, with that spectrum's dispersion.", "check_against_measurements": {"summary": "Against measurements on dense films and bulk glasses of oxides and oxynitrides, this method's mean error, and its root-mean-square error in a change, were: density 1% low and 5% (45 cases); Young's modulus 18% low and 21% (29 cases); index 1% high and 3% (34 cases); dielectric constant κ 3% low and 37% (76 cases); Tauc gap 13% low and 23% (31 cases, and 1 with no value). Over amorphous materials of all sorts, they were 1% high and 2% for 50 bond lengths, and 1% high and 13% for 53 coordination numbers. No formation energy or thermal conductivity was compared.", "properties": {"density": {"bar": "met", "least_change_taken_as_resolved": "12%"}, "Young's modulus": {"bar": "missed, with an error in a change of 21% (23% among films), against a bar of 11% and 64% for predicting no change", "least_change_taken_as_resolved": "26%"}, "refractive index": {"bar": "missed, with an error in a change of 4.1% among films, against a bar of 3.5% and 19% for predicting no change", "least_change_taken_as_resolved": "7%"}, "dielectric constant κ": {"bar": "missed, with an error in a change of 37% (45% among films), against a bar of 15% and 90% for predicting no change", "least_change_taken_as_resolved": "45%"}, "Tauc gap": {"bar": "missed, with an error in a change of 23%, against a bar of 9% and 39% for predicting no change", "least_change_taken_as_resolved": "26%"}, "mean bond length": {"bar": "missed, with an error in a change of 2.7% among films, against a bar of 2% and 22% for predicting no change", "least_change_taken_as_resolved": "4%"}, "mean coordination number": {"bar": "missed, with an error in a change of 13% (15% among films), against a bar of 10% and 69% for predicting no change", "least_change_taken_as_resolved": "17%"}}}, "density_g_per_cm3": {"mean": 3.026, "standard_error": 0.019, "cells": 6}, "youngs_modulus_gpa": {"mean": 133.493, "standard_error": 6.741, "cells": 6}, "refractive_index": {"mean": 1.702, "standard_error": 0.008, "cells": 4}, "static_dielectric_constant": {"mean": 8.309, "standard_error": 0.186, "cells": 4}, "tauc_gap_ev": {"mean": 4.235, "standard_error": 0.161, "cells": 4}, "mean_coordination": {"mean": 4.379, "standard_error": 0.036, "cells": 6}, "mean_bond_length_angstrom": {"mean": 1.76, "standard_error": 0.005, "cells": 6}, "formation_energy_ev_per_atom": {"mean": -3.08, "standard_error": 0.007, "cells": 6}, "reuss_lower_bound_on_youngs_modulus_gpa": 122.425, "neighbours": {"Al": {"O": {"number": 4.615, "median_distance_angstrom": 1.811}}, "B": {"O": {"number": 3.213, "median_distance_angstrom": 1.388}}, "O": {"Al": {"number": 2.155, "median_distance_angstrom": 1.811}, "B": {"number": 0.417, "median_distance_angstrom": 1.388}, "Ti": {"number": 0.271, "median_distance_angstrom": 1.927}}, "Ti": {"O": {"number": 5.158, "median_distance_angstrom": 1.927}}}, "spectrum": {"note": "Near and below the gap it includes the defect states that so fast a quench leaves.", "photon_energy_ev": [3.2, 3.7, 4.2, 4.7, 5.2, 5.7, 6.2, 6.7, 7.2], "epsilon_2": [0.0, 0.001, 0.004, 0.075, 0.19, 0.336, 0.595, 0.747, 0.895]}, "notes_on_the_results": {"remarks": ["HSE06's highest filled and lowest empty levels at Γ, which may be a defect's, lie 4.64, 3.75, 4.40, 4.42 eV apart in the cells. It puts the six levels on each side of the gap 1.35 eV further apart, on average, than r²SCAN does.", "Tauc's line is fitted to the cells' mean r²SCAN spectrum of independent electrons, raised by that much, where α is 30,000 to 200,000 cm⁻¹. α first reaches 10,000 cm⁻¹ at 4.65 eV and 100,000 cm⁻¹ at 6.25 eV.", "The cells' own indices are 1.683, 1.721, 1.709, 1.694, and those cells' mean density is 3.019 g/cm³."]}, "run_times": ["melt and quench on the learned potential PET-MAD-S 1.6 (with VASP's single points, to correct its pressure), 6 runs (99 to 102 atoms): 7,430 to 9,478 s each on 4 vCPUs (AMD EPYC).", "r²SCAN+rVV10 relaxation in VASP, 6 runs (99 to 102 atoms): 229 to 487 s each on 16 vCPUs (AMD EPYC, Intel Xeon).", "r²SCAN response to a field in VASP, 4 runs (99 atoms): 725 to 1,051 s each on 16 vCPUs (AMD EPYC, Intel Xeon).", "r²SCAN+rVV10 force constants in VASP, 4 runs (99 atoms): 498 to 594 s each on 16 vCPUs (AMD EPYC, Intel Xeon).", "r²SCAN+rVV10 elastic constants in VASP, 6 runs (99 to 102 atoms): 529 to 1,018 s each on 16 vCPUs (AMD EPYC, Intel Xeon).", "HSE06 levels in VASP, 4 runs (99 atoms): 90 to 149 s each on 16 vCPUs (AMD EPYC, Intel Xeon).", "r²SCAN optical spectrum in VASP, 4 runs (99 atoms): 384 to 457 s each on 16 vCPUs (AMD EPYC, Intel Xeon)."]}